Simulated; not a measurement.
{"formula": "VPd6Cu5", "space_group": "Cmmm", "property": "orbital make-up of the electronic states", "method": {"name": "r²SCAN, with Löwdin's projections of the states", "program": "our DFT code", "known_error": "In our tests on 61 crystals, our DFT code and VASP agreed within 0.05 eV on a centre and 1 point on a share nine times in ten, but another choice of orbitals often changes a share by 10 to 60% of itself, and typically moves a centre by 0.1 eV, or by 0.3 for an early metal's d and 0.7 for a metal's p."}, "notes": ["Our DFT code projects the states on free atoms' orbitals, made orthogonal by Löwdin's method, and our own script averages over energy, so counts and shares are approximate.", "A shell's centre is the mean energy of the middle 80% of its filled states, over all its element's atoms, and its marks are the means around their 10% and 90% points. Its count includes its share of the bonds, so a formally empty shell has one too.", "Energies are from the Fermi level, and states are counted down to −12 eV, or −17 for V 3d. A shell may have gaps between its marks, so its centre is a mean and needn't be a level. Weight in a distant band can pull a mark far out, and the centre too.", "Densities of states are of both spins, and are converged to about 5%, except beside narrow peaks and in dips. Those at the Fermi level are averaged over about 0.1 eV, so beside a steep edge they take in its tail.", "The rest of the states lies in shells that aren't named, such as most elements' outer s, or in no orbital, as between the atoms. Most metals' empty p shells aren't projected on, so their neighbours' counts and shares take in part of that weight.", "The remaining notes are on the crystal's structure and ground state.", "r²SCAN can give a metal moments that are too large, or that the real one lacks, and can choose the wrong order."], "structure": {"cell": {"a": 3.985, "b": 11.954, "c": 6.762}, "sites": [["V", "2a", 0, 0, 0], ["Pd", "4l", 0, 0.5, 0.2472], ["Pd", "8n", 0, 0.1663, 0.2506], ["Cu", "2d", 0, 0, 0.5], ["Cu", "4i", 0, 0.332, 0], ["Cu", "4j", 0, 0.3349, 0.5]], "relaxed_in": "r²SCAN", "starting_structure": "a calculated one from the Alexandria database"}, "values": {"filled_shells": {"V 3d": {"electrons_per_atom": 3.7, "centre_eV": -2.41, "lower_mark_eV": -4.8, "upper_mark_eV": -0.2}, "Pd 4d": {"electrons_per_atom": 9.4, "centre_eV": -3.03, "lower_mark_eV": -4.9, "upper_mark_eV": -1.0}, "Cu 3d": {"electrons_per_atom": 9.8, "centre_eV": -2.32, "lower_mark_eV": -4.1, "upper_mark_eV": -1.1}}, "states_at_the_fermi_level_per_eV_per_atom": 0.46, "mean_states_per_eV_per_atom_in_ranges_from_the_fermi_level": {"−1.5 to 0 eV": 1.4, "−0.3 to 0 eV": 0.51, "0 to 0.3 eV": 0.42, "0 to 1.5 eV": 0.51}, "shares_at_the_fermi_level_percent": {"Pd 4d": 32, "V 3d": 30, "Cu 3d": 14, "the rest": 23}, "states_at_the_fermi_level_per_eV_per_atom_of_its_element": {"V 3d": 1.66, "Pd 4d": 0.3, "Cu 3d": 0.16}}, "ground_state": {"method": "r²SCAN", "program": "our DFT code", "energy_above_hull_meV_per_atom": 0, "magnetic_order": "antiferromagnetic"}, "notes_on_the_results": {"notes": ["Within 1.5 eV of the Fermi level the density of states, per eV and atom and averaged over about 0.1 eV, is highest (2.88) at the lower end of that range. Within 1.5 eV of the Fermi level it is lowest (0.41) at +0.25 eV."]}, "run_times": {"this_property": ["Our DFT code, r²SCAN single point with density of states (24 atoms, 6×6×6 k-mesh, 1,100-point k-mesh for the density of states, spin-polarised): 4.5 min on 16 vCPUs (AMD EPYC)."]}}